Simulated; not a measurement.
{"formula": "YPd3Au9", "space_group": "C2/m", "property": "relaxed structure and formation energy", "method": {"name": "r²SCAN", "program": "dft", "known_error": "On alloys and other crystals with few anions or none in our tests, it missed measured formation enthalpies by 0.05 eV per atom and volumes by 1.5% on average. Its competing phases and elements may have used any of our builds. Put on one zero, their energies agreed within 0.13 meV per atom in nine of ten, but about one magnetic run in fifty ended in another state."}, "notes": ["A learned potential took the relaxation's first steps, and DFT finished it. No distortion of lower symmetry was looked for, except any that an order of spins or orbitals brings, so the crystal may be unstable against one.", "The values with spin–orbit coupling rest on a further run, with no atom moved. All the others leave it out.", "The hull is built from a list of measured and predicted phases of these elements, in the same method. Most of those were relaxed by a learned potential and then loosely by DFT, which in a few left the potential's cell as it was.", "In our tests the cohesive energies of 22 transition metals missed by 0.4 eV per atom on average, and a compound carries its elements' errors in proportion.", "The states at the Fermi level are averaged over about 0.1 eV.", "A label such as Pd1 counts that element's sites, in the structure's order.", "The formation energy is relative to hcp Y (ferromagnetic in r²SCAN, unlike the real metal; the moments lower that metal by about 40 meV per Y atom), fcc Pd (ferromagnetic in r²SCAN, unlike the real metal; the moments lower that metal by about 10 meV per Pd atom) and fcc Au.", "Our list of phases has no other structure of this formula, so none was compared."], "values": {"formation_energy_eV_per_atom": -0.27, "energy_above_hull_meV_per_atom": 52, "cohesive_energy_eV_per_atom": 3.9, "band_gap_eV": 0.0, "states_at_fermi_level_per_eV_per_atom": 0.31, "unenhanced_sommerfeld_coefficient_mJ_per_K2_per_mol_of_atoms": 0.74, "density_g_per_cm3": 15.15, "volume_Å3_per_atom": 18.39, "magnetic_order": "none", "formation_energy_with_spin_orbit_eV_per_atom": -0.272, "band_gap_with_spin_orbit_eV": 0.0, "states_at_fermi_level_with_spin_orbit_per_eV_per_atom": 0.31, "dimensions_of_bonding": 3, "is_polar": false, "nearest_neighbours_Å": {"Pd–Au": 2.68, "Au–Au": 2.73, "Y–Au": 3.07}, "neighbours": {"Y": "14 Au at 3.07 to 3.59 Å and 6 Pd (4 at 3.52 and 2 at 3.56 Å)", "Pd1": "10 Au (4 at 2.74, 4 at 2.79 and 2 at 2.83 Å) and 2 Y at 3.56 Å [icosahedron]", "Pd2": "8 Au at 2.68 to 2.80 Å, 2 Pd at 2.83 Å and 2 Y at 3.52 Å [icosahedron]", "Au1": "8 Au (4 at 2.73 and 4 at 2.85 Å), 2 Pd at 2.83 Å and 2 Y at 3.59 Å [icosahedron]", "Au2": "3 Pd (1 at 2.68, 1 at 2.72 and 1 at 2.74 Å), 7 Au at 2.73 to 3.08 Å and 2 Y at 3.43 and 3.48 Å", "Au3": "3 Pd (1 at 2.78, 1 at 2.79 and 1 at 2.80 Å), 9 Au (6 at 2.85 to 3.08 and 3 at 3.50 to 3.52 Å) and 1 Y at 3.07 Å"}, "lowest_mixture_of_other_formulas": [{"formula": "PdAu3", "space_group": "P4/mmm", "share_of_atoms": 0.513, "formation_energy_eV_per_atom": -0.094, "structure_is_by_analogy": true}, {"formula": "YPd2Au3", "space_group": "Imm2", "share_of_atoms": 0.308, "formation_energy_eV_per_atom": -0.63, "structure_is_by_analogy": true}, {"formula": "YAu6", "space_group": "P4_2/ncm", "share_of_atoms": 0.179, "formation_energy_eV_per_atom": -0.448, "structure_is_by_analogy": true}], "energy_above_that_mixture_meV_per_atom": 52}, "structure": {"cell": {"a": 5.657, "b": 12.888, "c": 7.111, "beta": 112.73}, "sites": [["Y", "2a", 0, 0, 0], ["Pd", "2c", 0, 0, 0.5], ["Pd", "4e", 0.25, 0.25, 0], ["Au", "2d", 0, 0.5, 0.5], ["Au", "8j", 0.1101, 0.3912, 0.2149], ["Au", "8j", 0.1566, 0.1687, 0.3303]], "relaxed_in": "r²SCAN", "before_relaxation": {"source": "a calculated one from the Alexandria database", "space_group": "C2/m", "cell": {"a": 5.64, "b": 13.074, "c": 7.196, "beta": 112.29}, "sites": [["Y", "2a", 0, 0, 0], ["Pd", "2c", 0, 0, 0.5], ["Pd", "4e", 0.25, 0.25, 0], ["Au", "2d", 0, 0.5, 0.5], ["Au", "8j", 0.1098, 0.3916, 0.2142], ["Au", "8j", 0.1575, 0.1696, 0.3316]]}}, "notes_on_the_results": {"notes": ["No lower state came from starting with parallel spins."]}, "run_times": {"relaxation_and_ground_state": ["The learned potential PET-MAD, first guess at the structure, which DFT may not use (13 atoms): 14 s on 4 vCPUs (AMD EPYC).", "r²SCAN single point, 2 runs (13 atoms): 35 s (48 k-points, spin-polarised) and 49 s (160 k-points, light settings) on 4 vCPUs (Intel Xeon).", "r²SCAN single point, 3 runs (13 atoms): from 21 s (160 k-points, spin-polarised, light settings) to 40 s (384 k-points) on 16 vCPUs (Intel Xeon), summing to 89 s.", "r²SCAN relaxation (13 atoms, 192 k-points, 5 steps): 34 s on 16 vCPUs (Intel Xeon).", "r²SCAN single point with band energies (13 atoms, 240 k-points, bands at 294 k-points): 41 s on 16 vCPUs (Intel Xeon).", "r²SCAN single point with density of states (13 atoms, 80 k-points, 640-point k-mesh for the density of states): 11 s on 16 vCPUs (AMD EPYC).", "r²SCAN+SOC single point with density of states (13 atoms, 80 k-points, 640-point k-mesh for the density of states): 58 s on 16 vCPUs (Intel Xeon).", "Together these used 69 vCPU-minutes."]}}